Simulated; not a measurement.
{"formula": "CoCu3Be4", "space_group": "P4/mmm", "property": "orbital make-up of the electronic states", "method": {"name": "r²SCAN, with Löwdin's projections of the states", "program": "our DFT code", "known_error": "In our tests on 61 crystals, our DFT code and VASP agreed within 0.05 eV on a centre and 1 point on a share nine times in ten, but another choice of orbitals often changes a share by 10 to 60% of itself, and typically moves a centre by 0.1 eV, or by 0.3 for an early metal's d and 0.7 for a metal's p."}, "notes": ["Our DFT code projects the states on free atoms' orbitals, made orthogonal by Löwdin's method, and our own script averages over energy, so counts and shares are approximate.", "A shell's centre is the mean energy of the middle 80% of its filled states, over all its element's atoms, and its marks are the means around their 10% and 90% points. Its count includes its share of the bonds, so a formally empty shell has one too.", "Energies are from the Fermi level, and states are counted down to −12 eV. A shell may have gaps between its marks, so its centre is a mean and needn't be a level. Weight in a distant band can pull a mark far out, and the centre too.", "Densities of states are of both spins, and are converged to about 5%, except beside narrow peaks and in dips. Those at the Fermi level are averaged over about 0.1 eV, so beside a steep edge they take in its tail.", "The remaining notes are on the crystal's structure and ground state.", "r²SCAN puts the magnetic metals Cr, Fe and Co too low in energy beside many of their compounds, so one that has been made can seem unstable, most of all where that element is among its competing phases."], "caution": "Some of these results are doubtful; see the notes after them.", "values": {"filled_shells": {"Co 3d": {"electrons_per_atom": 7.9, "centre_eV": -1.79, "lower_mark_eV": -4.0, "upper_mark_eV": -0.7}, "Cu 3d": {"electrons_per_atom": 9.6, "centre_eV": -3.84, "lower_mark_eV": -5.2, "upper_mark_eV": -2.6}}, "states_at_the_fermi_level_per_eV_per_atom": 0.24, "mean_states_per_eV_per_atom_in_ranges_from_the_fermi_level": {"−1.5 to 0 eV": 0.57, "−0.3 to 0 eV": 0.26, "0 to 0.3 eV": 0.2, "0 to 1.5 eV": 0.25}, "shares_at_the_fermi_level_percent": {"Co 3d": 25, "Cu 3d": 17, "the rest": 59}, "states_at_the_fermi_level_per_eV_per_atom_of_its_element": {"Co 3d": 0.48, "Cu 3d": 0.11}}, "structure": {"cell": {"a": 2.628, "c": 10.745}, "sites": [["Co", "1a", 0, 0, 0], ["Cu", "1b", 0, 0, 0.5], ["Cu", "2g", 0, 0, 0.243], ["Be", "2h", 0.5, 0.5, 0.1093], ["Be", "2h", 0.5, 0.5, 0.3751]], "relaxed_in": "r²SCAN", "starting_structure": "a calculated one from the Alexandria database"}, "ground_state": {"method": "r²SCAN", "program": "our DFT code", "energy_above_hull_meV_per_atom": 6, "magnetic_order": "none"}, "notes_on_the_results": {"notes": ["Within 1.5 eV of the Fermi level the density of states, per eV and atom and averaged over about 0.1 eV, is highest (0.85) at −1.00 eV. Within 1.5 eV of the Fermi level it is lowest (0.19) at +0.25 eV.", "The rest of the states lies in shells that aren't named, such as most elements' outer s, or in no orbital, as between the atoms. At the Fermi level it is so large that the named shells are a poor description. Most metals' empty p shells aren't projected on, so their neighbours' counts and shares take in part of that weight."]}, "run_times": {"this_property": ["Our DFT code, r²SCAN single point with density of states (8 atoms, 676 k-points, 3,750-point k-mesh for the density of states): 30 s on 4 vCPUs (Intel Xeon)."]}}